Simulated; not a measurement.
{"material": "monolayer GaS on Bi(0001)", "family": "contacts to monolayer semiconductors", "design": {"channel": "GaS", "contact": "Bi", "face": null}, "system": "monolayer GaS on Bi(0001)", "channel": "GaS", "contact": "Bi", "contact_structure": "arsenic type", "contact_face": "(0001)", "method": "One unstrained sheet on a slab of the contact, relaxed in r²SCAN+rVV10 by our DFT code, with 0.1 eV of Gaussian smearing, from a structure that the learned potential PET-MAD had chosen and relaxed. The free sheet's HSE06 band edges, with spin–orbit shifts from r²SCAN in VASP, are placed by the electrostatic potential at the sheet's innermost atoms. The values are the cells' weighted mean.", "check_against_measurements": {"summary": "Against published spectra of 18 monolayers on clean conductors (such as those of Bruix et al.), hole barriers were 0.20 eV off (root mean square, and 0.64 at worst), and the change from one channel to another 0.13 eV off, while three monolayer transistors' electron barriers (Xing et al. and Liu et al.) were 0.16 to 0.63 eV under the calculated ones. The change from one contact to another is much less sure: in those spectra it was 0.23 eV off, no better than predicting no change (0.20), and in devices, mostly of thicker flakes that were calculated as one sheet, it was 0.34 eV off against 0.42, a gain that rests on one laboratory's series, with only 5 of 14 large calculated changes measured at half their size or more. One more measured contact gave no result, as its relaxation didn't settle. A later comparison, with one spectrum each of MoSSe, WSSe, PtTe₂, phosphorene, arsenene and PbI₂ (such as that of Sakano et al.), was worse: their hole barriers were 0.38 eV off (0.73 for phosphorene), and a change of channel 0.41 eV, against 0.73 for predicting none. Beyond those, only the dichalcogenides of Mo and W, PtSe₂, InSe and GaSe were compared. The other properties, the metallic compounds and most of the other contacts weren't.", "properties": {"electron barrier": {"bar": "missed, with an error of 0.23 eV in a change of contact in spectra, against 0.20 for predicting no change, though it met the bar in devices and, over all the spectra, for a change of channel", "least_change_taken_as_resolved": "0.45 eV"}, "hole barrier": {"bar": "missed, with an error of 0.23 eV in a change of contact in spectra, against 0.20 for predicting no change, though it met the bar in devices and, over all the spectra, for a change of channel", "least_change_taken_as_resolved": "0.45 eV"}}, "failed": {"a barrier's change between two contacts, against spectra": "an error in a change of 0.23 eV, against a bar of 0.40 and 0.20 for predicting no change, though it beat that against devices"}}, "limits": "This is an ideal, clean and static contact to an undoped sheet, unlike a metal that is evaporated straight onto one. The free sheet's edges are moved rigidly, which leaves out the contact's screening of the gap and the mixing of their states. Barriers read from transistors can be far lower. Only pure Fe, Co and Ni have spin, and no charge density wave is looked for. The sheet can shift one thin slab's work function by up to about 0.3 eV.", "definitions": "The electron barrier is the sheet's conduction edge less the Fermi level, and the hole barrier the Fermi level less its valence edge. The spacing is between the two facing planes of atoms. The work of separation parts the two without letting either relax.", "free_sheet": {"structure": "GaSe type", "lattice_A": [3.576, 3.576], "ionisation_energy_eV": 6.808, "electron_affinity_eV": 3.534}, "values": {"electron_barrier_eV": 0.422, "hole_barrier_eV": 2.852, "work_function_of_slab_underside_eV": 4.027, "vacuum_level_change_on_adding_sheet_eV": -0.061, "rigid_work_of_separation_J_per_m2": 0.218, "spacing_between_outer_planes_A": 3.458}, "cells": [{"contact_thickness": "6 planes", "contact_strains": [-0.0044, -0.0044], "area_A2": 210.41, "weight": 0.5, "values": {"electron_barrier_eV": 0.415, "hole_barrier_eV": 2.86, "work_function_of_slab_underside_eV": 4.021, "vacuum_level_change_on_adding_sheet_eV": -0.062, "rigid_work_of_separation_J_per_m2": 0.217, "spacing_between_outer_planes_A": 3.448}, "largest_force_eV_per_A": 0.013, "structure_from_learned_potential": {"cell_A": [[-1.788, -15.484, 0.0], [12.516, -9.291, 0.0], [0.0, 0.0, 32.006]], "symbols": ["Ga", "Ga", "S", "S", "Ga", "Ga", "S", "S", "Ga", "Ga", "S", "S", "Ga", "Ga", "S", "S", "Ga", "Ga", "S", "S", "Ga", "Ga", "S", "S", "Ga", "Ga", "S", "S", "Ga", "Ga", "S", "S", "Ga", "Ga", "S", "S", "Ga", "Ga", "S", "S", "Ga", "Ga", "S", "S", "Ga", "Ga", "S", "S", "Ga", "Ga", "S", "S", "Ga", "Ga", "S", "S", "Ga", "Ga", "S", "S", "Ga", "Ga", "S", "S", "Ga", "Ga", "S", "S", "Ga", "Ga", "S", "S", "Ga", "Ga", "S", "S", "Bi", "Bi", "Bi", "Bi", "Bi", "Bi", "Bi", "Bi", "Bi", "Bi", "Bi", "Bi", "Bi", "Bi", "Bi", "Bi", "Bi", "Bi", "Bi", "Bi", "Bi", "Bi", "Bi", "Bi", "Bi", "Bi", "Bi", "Bi", "Bi", "Bi", "Bi", "Bi", "Bi", "Bi", "Bi", "Bi", "Bi", "Bi", "Bi", "Bi", "Bi", "Bi", "Bi", "Bi", "Bi", "Bi", "Bi", "Bi", "Bi", "Bi", "Bi", "Bi", "Bi", "Bi", "Bi", "Bi", "Bi", "Bi", "Bi", "Bi", "Bi", "Bi", "Bi", "Bi", "Bi", "Bi", "Bi", "Bi", "Bi", "Bi", "Bi", "Bi"], "positions_A": [[14.073, -43.149, 23.901], [14.079, -43.154, 21.456], [14.054, -41.084, 24.99], [14.098, -41.082, 20.392], [12.28, -40.05, 23.879], [12.278, -40.054, 21.431], [12.273, -37.975, 24.94], [12.292, -38.001, 20.318], [10.497, -36.95, 23.833], [10.492, -36.947, 21.377], [10.509, -34.885, 24.913], [10.482, -34.876, 20.279], [19.444, -46.238, 23.841], [19.443, -46.234, 21.386], [19.459, -44.186, 24.954], [19.425, -44.143, 20.333], [17.657, -43.144, 23.921], [17.66, -43.14, 21.48], [17.66, -41.076, 25.006], [17.636, -41.064, 20.423], [15.858, -40.045, 23.951], [15.853, -40.045, 21.516], [15.853, -37.958, 24.983], [15.853, -38.01, 20.384], [14.067, -36.946, 23.872], [14.058, -36.949, 21.424], [14.068, -34.868, 24.918], [14.069, -34.906, 20.285], [12.285, -33.85, 23.819], [12.282, -33.848, 21.363], [12.287, -31.788, 24.901], [12.282, -31.778, 20.264], [10.5, -30.751, 23.834], [10.499, -30.746, 21.381], [10.496, -28.689, 24.919], [10.49, -28.682, 20.283], [21.231, -43.139, 23.858], [21.23, -43.129, 21.407], [21.246, -41.076, 24.947], [21.195, -41.055, 20.327], [19.442, -40.038, 23.912], [19.438, -40.029, 21.47], [19.445, -37.96, 24.963], [19.409, -37.986, 20.348], [17.646, -36.941, 23.89], [17.637, -36.94, 21.444], [17.648, -34.86, 24.93], [17.637, -34.902, 20.3], [15.86, -33.849, 23.832], [15.853, -33.851, 21.378], [15.855, -31.786, 24.915], [15.876, -31.784, 20.279], [14.075, -30.756, 23.825], [14.077, -30.759, 21.37], [14.057, -28.704, 24.934], [14.101, -28.678, 20.307], [12.284, -27.66, 23.839], [12.287, -27.662, 21.385], [12.268, -25.599, 24.928], [12.302, -25.597, 20.296], [10.497, -24.561, 23.826], [10.496, -24.56, 21.37], [10.501, -22.499, 24.913], [10.497, -22.49, 20.271], [21.225, -36.943, 23.846], [21.222, -36.941, 21.393], [21.224, -34.874, 24.913], [21.218, -34.886, 20.277], [19.437, -33.848, 23.831], [19.434, -33.849, 21.375], [19.445, -31.788, 24.921], [19.438, -31.773, 20.288], [17.653, -30.758, 23.855], [17.656, -30.759, 21.404], [17.649, -28.705, 24.971], [17.67, -28.667, 20.365], [-0.012, -0.002, 16.994], [-0.881, -7.756, 17.007], [1.77, -4.135, 17.006], [0.884, -11.868, 17.004], [3.571, -8.258, 17.019], [6.241, -4.67, 17.006], [2.651, -15.995, 16.989], [5.366, -12.364, 17.001], [8.052, -8.776, 16.998], [7.164, -16.534, 16.994], [9.856, -12.9, 16.99], [8.945, -20.677, 16.995], [8.338, -6.2, 15.389], [7.455, -13.934, 15.405], [10.13, -10.321, 15.377], [9.254, -18.09, 15.398], [11.922, -14.47, 15.388], [2.064, -1.559, 15.386], [-1.484, -12.914, 15.38], [1.201, -9.296, 15.397], [3.856, -5.685, 15.403], [2.979, -13.407, 15.399], [5.661, -9.789, 15.394], [4.754, -17.561, 15.411], [10.43, -7.742, 12.832], [9.536, -15.484, 12.832], [-0.298, -2.581, 12.832], [-1.192, -10.323, 12.832], [1.49, -6.71, 12.832], [4.172, -3.097, 12.832], [0.596, -14.452, 12.832], [3.278, -10.839, 12.832], [5.96, -7.226, 12.832], [5.066, -14.968, 12.832], [7.748, -11.355, 12.832], [6.854, -19.097, 12.832], [6.258, -4.645, 11.225], [5.364, -12.387, 11.225], [8.046, -8.774, 11.225], [7.152, -16.516, 11.225], [9.834, -12.904, 11.225], [0.0, 0.0, 11.225], [8.94, -20.646, 11.225], [-0.894, -7.742, 11.225], [1.788, -4.129, 11.225], [0.894, -11.871, 11.225], [3.576, -8.258, 11.225], [2.682, -16.0, 11.225], [8.344, -6.194, 8.617], [7.45, -13.936, 8.617], [10.132, -10.323, 8.617], [9.238, -18.065, 8.617], [11.92, -14.452, 8.617], [2.086, -1.548, 8.617], [-1.49, -12.904, 8.617], [1.192, -9.29, 8.617], [3.874, -5.678, 8.617], [2.98, -13.42, 8.617], [5.662, -9.807, 8.617], [4.768, -17.549, 8.617], [4.172, -3.097, 7.0], [3.278, -10.839, 7.0], [5.96, -7.226, 7.0], [5.066, -14.968, 7.0], [7.748, -11.355, 7.0], [10.43, -7.742, 7.0], [6.854, -19.097, 7.0], [9.536, -15.484, 7.0], [12.218, -11.871, 7.0], [11.324, -19.613, 7.0], [1.49, -6.71, 7.0], [0.596, -14.452, 7.0]]}, "structure_after_dft": {"cell_A": [[-1.788, -15.484, 0.0], [12.516, -9.291, 0.0], [0.0, 0.0, 32.006]], "symbols": ["Ga", "Ga", "S", "S", "Ga", "Ga", "S", "S", "Ga", "Ga", "S", "S", "Ga", "Ga", "S", "S", "Ga", "Ga", "S", "S", "Ga", "Ga", "S", "S", "Ga", "Ga", "S", "S", "Ga", "Ga", "S", "S", "Ga", "Ga", "S", "S", "Ga", "Ga", "S", "S", "Ga", "Ga", "S", "S", "Ga", "Ga", "S", "S", "Ga", "Ga", "S", "S", "Ga", "Ga", "S", "S", "Ga", "Ga", "S", "S", "Ga", "Ga", "S", "S", "Ga", "Ga", "S", "S", "Ga", "Ga", "S", "S", "Ga", "Ga", "S", "S", "Bi", "Bi", "Bi", "Bi", "Bi", "Bi", "Bi", "Bi", "Bi", "Bi", "Bi", "Bi", "Bi", "Bi", "Bi", "Bi", "Bi", "Bi", "Bi", "Bi", "Bi", "Bi", "Bi", "Bi", "Bi", "Bi", "Bi", "Bi", "Bi", "Bi", "Bi", "Bi", "Bi", "Bi", "Bi", "Bi", "Bi", "Bi", "Bi", "Bi", "Bi", "Bi", "Bi", "Bi", "Bi", "Bi", "Bi", "Bi", "Bi", "Bi", "Bi", "Bi", "Bi", "Bi", "Bi", "Bi", "Bi", "Bi", "Bi", "Bi", "Bi", "Bi", "Bi", "Bi", "Bi", "Bi", "Bi", "Bi", "Bi", "Bi", "Bi", "Bi"], "positions_A": [[14.073, -43.148, 23.916], [14.08, -43.148, 21.484], [14.051, -41.086, 25.001], [14.1, -41.082, 20.426], [12.282, -40.052, 23.889], [12.286, -40.054, 21.454], [12.272, -37.978, 24.944], [12.296, -38.002, 20.355], [10.498, -36.95, 23.838], [10.496, -36.949, 21.396], [10.51, -34.888, 24.917], [10.482, -34.878, 20.32], [19.442, -46.236, 23.848], [19.44, -46.233, 21.406], [19.46, -44.189, 24.96], [19.42, -44.145, 20.375], [17.654, -43.14, 23.939], [17.654, -43.136, 21.51], [17.658, -41.078, 25.023], [17.635, -41.069, 20.454], [15.857, -40.046, 23.966], [15.857, -40.048, 21.541], [15.852, -37.958, 24.993], [15.856, -38.014, 20.416], [14.068, -36.949, 23.883], [14.066, -36.954, 21.446], [14.068, -34.869, 24.921], [14.072, -34.907, 20.325], [12.285, -33.851, 23.826], [12.283, -33.851, 21.382], [12.286, -31.791, 24.907], [12.281, -31.78, 20.306], [10.496, -30.754, 23.844], [10.496, -30.75, 21.402], [10.492, -28.691, 24.919], [10.49, -28.686, 20.322], [21.23, -43.139, 23.87], [21.226, -43.134, 21.432], [21.245, -41.079, 24.955], [21.193, -41.062, 20.369], [19.435, -40.04, 23.929], [19.432, -40.038, 21.498], [19.443, -37.959, 24.968], [19.41, -37.995, 20.385], [17.641, -36.943, 23.899], [17.637, -36.948, 21.464], [17.647, -34.859, 24.929], [17.642, -34.908, 20.333], [15.857, -33.848, 23.837], [15.857, -33.854, 21.394], [15.854, -31.788, 24.917], [15.874, -31.782, 20.32], [14.072, -30.757, 23.835], [14.076, -30.757, 21.392], [14.053, -28.706, 24.939], [14.102, -28.677, 20.348], [12.282, -27.663, 23.845], [12.287, -27.662, 21.404], [12.264, -25.602, 24.926], [12.306, -25.596, 20.331], [10.495, -24.563, 23.824], [10.497, -24.563, 21.381], [10.501, -22.504, 24.909], [10.495, -22.49, 20.309], [21.219, -36.946, 23.851], [21.219, -36.946, 21.41], [21.223, -34.874, 24.908], [21.218, -34.89, 20.307], [19.434, -33.847, 23.831], [19.433, -33.85, 21.388], [19.444, -31.79, 24.92], [19.436, -31.774, 20.324], [17.651, -30.753, 23.863], [17.654, -30.753, 21.424], [17.647, -28.708, 24.982], [17.667, -28.664, 20.402], [-0.009, 0.004, 16.911], [-0.878, -7.753, 16.916], [1.774, -4.131, 16.918], [0.888, -11.861, 16.913], [3.572, -8.253, 16.928], [6.24, -4.664, 16.902], [2.655, -15.989, 16.89], [5.37, -12.359, 16.896], [8.052, -8.771, 16.912], [7.163, -16.525, 16.879], [9.852, -12.89, 16.906], [8.945, -20.669, 16.905], [8.342, -6.199, 15.282], [7.462, -13.921, 15.286], [10.132, -10.313, 15.277], [9.259, -18.085, 15.285], [11.921, -14.461, 15.288], [2.061, -1.554, 15.281], [-1.483, -12.91, 15.279], [1.203, -9.289, 15.288], [3.852, -5.683, 15.289], [2.976, -13.401, 15.285], [5.662, -9.778, 15.286], [4.752, -17.556, 15.288], [10.43, -7.742, 12.802], [9.536, -15.484, 12.802], [-0.298, -2.581, 12.802], [-1.192, -10.323, 12.802], [1.49, -6.71, 12.802], [4.172, -3.097, 12.802], [0.596, -14.452, 12.802], [3.278, -10.839, 12.802], [5.96, -7.226, 12.802], [5.066, -14.968, 12.802], [7.748, -11.355, 12.802], [6.854, -19.097, 12.802], [6.258, -4.645, 11.188], [5.364, -12.387, 11.188], [8.046, -8.774, 11.188], [7.152, -16.516, 11.188], [9.834, -12.904, 11.188], [0.0, 0.0, 11.188], [8.94, -20.646, 11.188], [-0.894, -7.742, 11.188], [1.788, -4.129, 11.188], [0.894, -11.871, 11.188], [3.576, -8.258, 11.188], [2.682, -16.0, 11.188], [8.344, -6.194, 8.699], [7.45, -13.936, 8.699], [10.132, -10.323, 8.699], [9.238, -18.065, 8.699], [11.92, -14.452, 8.699], [2.086, -1.548, 8.699], [-1.49, -12.904, 8.699], [1.192, -9.29, 8.699], [3.874, -5.678, 8.699], [2.98, -13.42, 8.699], [5.662, -9.807, 8.699], [4.768, -17.549, 8.699], [4.172, -3.097, 7.076], [3.278, -10.839, 7.076], [5.96, -7.226, 7.076], [5.066, -14.968, 7.076], [7.748, -11.355, 7.076], [10.43, -7.742, 7.076], [6.854, -19.097, 7.076], [9.536, -15.484, 7.076], [12.218, -11.871, 7.076], [11.324, -19.613, 7.076], [1.49, -6.71, 7.076], [0.596, -14.452, 7.076]]}}, {"contact_thickness": "8 planes", "contact_strains": [-0.0044, -0.0044], "area_A2": 210.41, "weight": 0.5, "values": {"electron_barrier_eV": 0.429, "hole_barrier_eV": 2.845, "work_function_of_slab_underside_eV": 4.032, "vacuum_level_change_on_adding_sheet_eV": -0.059, "rigid_work_of_separation_J_per_m2": 0.219, "spacing_between_outer_planes_A": 3.467}, "largest_force_eV_per_A": 0.013, "structure_from_learned_potential": {"cell_A": [[-1.788, -15.484, 0.0], [12.516, -9.291, 0.0], [0.0, 0.0, 36.165]], "symbols": ["Ga", "Ga", "S", "S", "Ga", "Ga", "S", "S", "Ga", "Ga", "S", "S", "Ga", "Ga", "S", "S", "Ga", "Ga", "S", "S", "Ga", "Ga", "S", "S", "Ga", "Ga", "S", "S", "Ga", "Ga", "S", "S", "Ga", "Ga", "S", "S", "Ga", "Ga", "S", "S", "Ga", "Ga", "S", "S", "Ga", "Ga", "S", "S", "Ga", "Ga", "S", "S", "Ga", "Ga", "S", "S", "Ga", "Ga", "S", "S", "Ga", "Ga", "S", "S", "Ga", "Ga", "S", "S", "Ga", "Ga", "S", "S", "Ga", "Ga", "S", "S", "Bi", "Bi", "Bi", "Bi", "Bi", "Bi", "Bi", "Bi", "Bi", "Bi", "Bi", "Bi", "Bi", "Bi", "Bi", "Bi", "Bi", "Bi", "Bi", "Bi", "Bi", "Bi", "Bi", "Bi", "Bi", "Bi", "Bi", "Bi", "Bi", "Bi", "Bi", "Bi", "Bi", "Bi", "Bi", "Bi", "Bi", "Bi", "Bi", "Bi", "Bi", "Bi", "Bi", "Bi", "Bi", "Bi", "Bi", "Bi", "Bi", "Bi", "Bi", "Bi", "Bi", "Bi", "Bi", "Bi", "Bi", "Bi", "Bi", "Bi", "Bi", "Bi", "Bi", "Bi", "Bi", "Bi", "Bi", "Bi", "Bi", "Bi", "Bi", "Bi", "Bi", "Bi", "Bi", "Bi", "Bi", "Bi", "Bi", "Bi", "Bi", "Bi", "Bi", "Bi", "Bi", "Bi", "Bi", "Bi", "Bi", "Bi", "Bi", "Bi", "Bi", "Bi", "Bi", "Bi"], "positions_A": [[14.076, -43.152, 28.054], [14.081, -43.156, 25.608], [14.054, -41.088, 29.146], [14.102, -41.084, 24.545], [12.282, -40.053, 28.029], [12.281, -40.056, 25.581], [12.274, -37.977, 29.087], [12.296, -38.004, 24.465], [10.499, -36.952, 27.975], [10.495, -36.949, 25.521], [10.514, -34.888, 29.056], [10.483, -34.878, 24.423], [19.447, -46.241, 27.985], [19.446, -46.236, 25.531], [19.465, -44.19, 29.104], [19.425, -44.143, 24.482], [17.66, -43.147, 28.077], [17.663, -43.142, 25.635], [17.664, -41.08, 29.165], [17.637, -41.066, 24.58], [15.86, -40.047, 28.111], [15.854, -40.047, 25.674], [15.855, -37.958, 29.138], [15.856, -38.014, 24.538], [14.069, -36.948, 28.022], [14.061, -36.952, 25.574], [14.071, -34.868, 29.062], [14.072, -34.911, 24.431], [12.288, -33.852, 27.96], [12.284, -33.85, 25.505], [12.29, -31.791, 29.043], [12.284, -31.78, 24.407], [10.502, -30.753, 27.978], [10.502, -30.748, 25.524], [10.498, -28.692, 29.062], [10.492, -28.684, 24.428], [21.234, -43.142, 28.005], [21.232, -43.131, 25.554], [21.251, -41.08, 29.096], [21.195, -41.057, 24.476], [19.445, -40.04, 28.067], [19.44, -40.032, 25.624], [19.449, -37.96, 29.114], [19.41, -37.99, 24.498], [17.649, -36.942, 28.042], [17.64, -36.943, 25.595], [17.651, -34.859, 29.076], [17.64, -34.908, 24.446], [15.863, -33.851, 27.975], [15.856, -33.855, 25.521], [15.857, -31.789, 29.058], [15.88, -31.786, 24.423], [14.077, -30.759, 27.967], [14.08, -30.762, 25.512], [14.057, -28.709, 29.08], [14.106, -28.679, 24.454], [12.286, -27.663, 27.983], [12.29, -27.665, 25.529], [12.268, -25.602, 29.072], [12.307, -25.599, 24.442], [10.499, -24.564, 27.966], [10.499, -24.563, 25.511], [10.505, -22.503, 29.054], [10.499, -22.492, 24.415], [21.227, -36.945, 27.991], [21.224, -36.943, 25.538], [21.227, -34.875, 29.054], [21.22, -34.89, 24.42], [19.44, -33.85, 27.973], [19.436, -33.852, 25.518], [19.448, -31.791, 29.064], [19.44, -31.775, 24.434], [17.656, -30.76, 28.001], [17.658, -30.761, 25.55], [17.651, -28.71, 29.124], [17.673, -28.667, 24.517], [-0.012, -0.0, 21.14], [-0.882, -7.754, 21.158], [1.769, -4.132, 21.157], [0.882, -11.867, 21.154], [3.57, -8.258, 21.169], [6.242, -4.67, 21.161], [2.65, -15.993, 21.146], [5.366, -12.362, 21.157], [8.052, -8.775, 21.146], [7.166, -16.532, 21.154], [9.856, -12.896, 21.144], [8.945, -20.677, 21.144], [6.549, -21.682, 19.535], [7.454, -13.934, 19.558], [10.13, -10.321, 19.52], [9.251, -18.087, 19.547], [11.92, -14.468, 19.535], [0.279, -17.041, 19.532], [-1.484, -12.912, 19.523], [1.2, -9.294, 19.544], [3.857, -5.683, 19.552], [2.98, -13.407, 19.549], [5.66, -9.79, 19.541], [4.755, -17.558, 19.566], [8.642, -23.226, 16.983], [9.536, -15.484, 16.983], [12.218, -11.871, 16.983], [-1.192, -10.323, 16.983], [1.49, -6.71, 16.983], [4.172, -3.097, 16.983], [0.596, -14.452, 16.983], [3.278, -10.839, 16.983], [5.96, -7.226, 16.983], [5.066, -14.968, 16.983], [7.748, -11.355, 16.983], [6.854, -19.097, 16.983], [6.258, -4.645, 15.376], [5.364, -12.387, 15.376], [8.046, -8.774, 15.376], [7.152, -16.516, 15.376], [9.834, -12.904, 15.376], [0.0, 0.0, 15.376], [8.94, -20.646, 15.376], [-0.894, -7.742, 15.376], [1.788, -4.129, 15.376], [0.894, -11.871, 15.376], [3.576, -8.258, 15.376], [2.682, -16.0, 15.376], [6.556, -21.678, 12.819], [7.45, -13.936, 12.819], [10.132, -10.323, 12.819], [9.238, -18.065, 12.819], [11.92, -14.452, 12.819], [0.298, -17.033, 12.819], [-1.49, -12.904, 12.819], [1.192, -9.29, 12.819], [3.874, -5.678, 12.819], [2.98, -13.42, 12.819], [5.662, -9.807, 12.819], [4.768, -17.549, 12.819], [2.384, -18.581, 11.213], [3.278, -10.839, 11.213], [5.96, -7.226, 11.213], [5.066, -14.968, 11.213], [7.748, -11.355, 11.213], [8.642, -23.226, 11.213], [6.854, -19.097, 11.213], [9.536, -15.484, 11.213], [12.218, -11.871, 11.213], [11.324, -19.613, 11.213], [1.49, -6.71, 11.213], [0.596, -14.452, 11.213], [6.258, -4.645, 8.621], [5.364, -12.387, 8.621], [8.046, -8.774, 8.621], [7.152, -16.516, 8.621], [9.834, -12.904, 8.621], [0.0, 0.0, 8.621], [8.94, -20.646, 8.621], [-0.894, -7.742, 8.621], [1.788, -4.129, 8.621], [0.894, -11.871, 8.621], [3.576, -8.258, 8.621], [2.682, -16.0, 8.621], [0.298, -17.033, 7.0], [1.192, -9.29, 7.0], [3.874, -5.678, 7.0], [2.98, -13.42, 7.0], [5.662, -9.807, 7.0], [6.556, -21.678, 7.0], [4.768, -17.549, 7.0], [7.45, -13.936, 7.0], [10.132, -10.323, 7.0], [9.238, -18.065, 7.0], [11.92, -14.452, 7.0], [-1.49, -12.904, 7.0]]}, "structure_after_dft": {"cell_A": [[-1.788, -15.484, 0.0], [12.516, -9.291, 0.0], [0.0, 0.0, 36.165]], "symbols": ["Ga", "Ga", "S", "S", "Ga", "Ga", "S", "S", "Ga", "Ga", "S", "S", "Ga", "Ga", "S", "S", "Ga", "Ga", "S", "S", "Ga", "Ga", "S", "S", "Ga", "Ga", "S", "S", "Ga", "Ga", "S", "S", "Ga", "Ga", "S", "S", "Ga", "Ga", "S", "S", "Ga", "Ga", "S", "S", "Ga", "Ga", "S", "S", "Ga", "Ga", "S", "S", "Ga", "Ga", "S", "S", "Ga", "Ga", "S", "S", "Ga", "Ga", "S", "S", "Ga", "Ga", "S", "S", "Ga", "Ga", "S", "S", "Ga", "Ga", "S", "S", "Bi", "Bi", "Bi", "Bi", "Bi", "Bi", "Bi", "Bi", "Bi", "Bi", "Bi", "Bi", "Bi", "Bi", "Bi", "Bi", "Bi", "Bi", "Bi", "Bi", "Bi", "Bi", "Bi", "Bi", "Bi", "Bi", "Bi", "Bi", "Bi", "Bi", "Bi", "Bi", "Bi", "Bi", "Bi", "Bi", "Bi", "Bi", "Bi", "Bi", "Bi", "Bi", "Bi", "Bi", "Bi", "Bi", "Bi", "Bi", "Bi", "Bi", "Bi", "Bi", "Bi", "Bi", "Bi", "Bi", "Bi", "Bi", "Bi", "Bi", "Bi", "Bi", "Bi", "Bi", "Bi", "Bi", "Bi", "Bi", "Bi", "Bi", "Bi", "Bi", "Bi", "Bi", "Bi", "Bi", "Bi", "Bi", "Bi", "Bi", "Bi", "Bi", "Bi", "Bi", "Bi", "Bi", "Bi", "Bi", "Bi", "Bi", "Bi", "Bi", "Bi", "Bi", "Bi", "Bi"], "positions_A": [[14.077, -43.149, 28.057], [14.083, -43.149, 25.624], [14.055, -41.087, 29.141], [14.102, -41.083, 24.566], [12.285, -40.054, 28.03], [12.289, -40.056, 25.595], [12.276, -37.98, 29.086], [12.299, -38.002, 24.498], [10.502, -36.952, 27.982], [10.498, -36.951, 25.54], [10.513, -34.89, 29.061], [10.486, -34.88, 24.465], [19.445, -46.239, 27.991], [19.444, -46.236, 25.55], [19.462, -44.191, 29.102], [19.424, -44.148, 24.517], [17.658, -43.142, 28.079], [17.658, -43.138, 25.649], [17.661, -41.079, 29.162], [17.64, -41.071, 24.592], [15.861, -40.048, 28.104], [15.861, -40.05, 25.679], [15.856, -37.961, 29.133], [15.86, -38.014, 24.556], [14.072, -36.95, 28.025], [14.07, -36.955, 25.589], [14.072, -34.871, 29.066], [14.076, -34.908, 24.469], [12.288, -33.853, 27.972], [12.287, -33.852, 25.528], [12.289, -31.792, 29.053], [12.285, -31.782, 24.452], [10.499, -30.756, 27.989], [10.5, -30.753, 25.547], [10.496, -28.692, 29.063], [10.494, -28.689, 24.467], [21.233, -43.141, 28.014], [21.23, -43.136, 25.575], [21.248, -41.081, 29.098], [21.198, -41.065, 24.512], [19.439, -40.042, 28.069], [19.436, -40.04, 25.639], [19.447, -37.962, 29.109], [19.415, -37.996, 24.527], [17.645, -36.945, 28.04], [17.641, -36.95, 25.606], [17.651, -34.862, 29.073], [17.645, -34.909, 24.476], [15.861, -33.85, 27.982], [15.861, -33.855, 25.539], [15.858, -31.79, 29.062], [15.877, -31.784, 24.465], [14.075, -30.758, 27.98], [14.079, -30.758, 25.538], [14.057, -28.707, 29.082], [14.104, -28.68, 24.491], [12.285, -27.665, 27.989], [12.291, -27.664, 25.547], [12.269, -25.604, 29.07], [12.308, -25.598, 24.474], [10.499, -24.565, 27.969], [10.5, -24.565, 25.526], [10.505, -22.506, 29.054], [10.499, -22.493, 24.452], [21.224, -36.947, 27.994], [21.223, -36.948, 25.553], [21.226, -34.876, 29.052], [21.222, -34.892, 24.452], [19.437, -33.849, 27.976], [19.436, -33.852, 25.532], [19.448, -31.792, 29.064], [19.44, -31.776, 24.468], [17.654, -30.755, 28.007], [17.657, -30.755, 25.568], [17.651, -28.709, 29.123], [17.669, -28.667, 24.543], [-0.009, 0.004, 21.034], [-0.879, -7.753, 21.039], [1.774, -4.13, 21.041], [0.888, -11.862, 21.037], [3.572, -8.253, 21.051], [6.242, -4.663, 21.025], [2.656, -15.99, 21.014], [5.369, -12.361, 21.019], [8.052, -8.772, 21.036], [7.162, -16.525, 21.001], [9.85, -12.892, 21.028], [8.945, -20.668, 21.028], [6.554, -21.684, 19.403], [7.46, -13.922, 19.406], [10.132, -10.314, 19.399], [9.259, -18.086, 19.406], [11.921, -14.462, 19.41], [0.274, -17.039, 19.402], [-1.483, -12.91, 19.401], [1.203, -9.29, 19.41], [3.852, -5.684, 19.411], [2.975, -13.401, 19.406], [5.662, -9.779, 19.408], [4.752, -17.557, 19.409], [8.642, -23.226, 16.925], [9.536, -15.484, 16.925], [12.218, -11.871, 16.925], [-1.192, -10.323, 16.925], [1.49, -6.71, 16.925], [4.172, -3.097, 16.925], [0.596, -14.452, 16.925], [3.278, -10.839, 16.925], [5.96, -7.226, 16.925], [5.066, -14.968, 16.925], [7.748, -11.355, 16.925], [6.854, -19.097, 16.925], [6.258, -4.645, 15.309], [5.364, -12.387, 15.309], [8.046, -8.774, 15.309], [7.152, -16.516, 15.309], [9.834, -12.904, 15.309], [0.0, 0.0, 15.309], [8.94, -20.646, 15.309], [-0.894, -7.742, 15.309], [1.788, -4.129, 15.309], [0.894, -11.871, 15.309], [3.576, -8.258, 15.309], [2.682, -16.0, 15.309], [6.556, -21.678, 12.85], [7.45, -13.936, 12.85], [10.132, -10.323, 12.85], [9.238, -18.065, 12.85], [11.92, -14.452, 12.85], [0.298, -17.033, 12.85], [-1.49, -12.904, 12.85], [1.192, -9.29, 12.85], [3.874, -5.678, 12.85], [2.98, -13.42, 12.85], [5.662, -9.807, 12.85], [4.768, -17.549, 12.85], [2.384, -18.581, 11.234], [3.278, -10.839, 11.234], [5.96, -7.226, 11.234], [5.066, -14.968, 11.234], [7.748, -11.355, 11.234], [8.642, -23.226, 11.234], [6.854, -19.097, 11.234], [9.536, -15.484, 11.234], [12.218, -11.871, 11.234], [11.324, -19.613, 11.234], [1.49, -6.71, 11.234], [0.596, -14.452, 11.234], [6.258, -4.645, 8.748], [5.364, -12.387, 8.748], [8.046, -8.774, 8.748], [7.152, -16.516, 8.748], [9.834, -12.904, 8.748], [0.0, 0.0, 8.748], [8.94, -20.646, 8.748], [-0.894, -7.742, 8.748], [1.788, -4.129, 8.748], [0.894, -11.871, 8.748], [3.576, -8.258, 8.748], [2.682, -16.0, 8.748], [0.298, -17.033, 7.124], [1.192, -9.29, 7.124], [3.874, -5.678, 7.124], [2.98, -13.42, 7.124], [5.662, -9.807, 7.124], [6.556, -21.678, 7.124], [4.768, -17.549, 7.124], [7.45, -13.936, 7.124], [10.132, -10.323, 7.124], [9.238, -18.065, 7.124], [11.92, -14.452, 7.124], [-1.49, -12.904, 7.124]]}}], "run_times": ["starting structure from the learned potential PET-MAD, 2 runs (148 to 172 atoms): 30 to 72 s each on 16 vCPUs (AMD EPYC, Intel Xeon).", "r²SCAN+rVV10 relaxation in our DFT code, 2 runs (148 to 172 atoms): 1,004 to 1,053 s each on 60 vCPUs (AMD EPYC).", "r²SCAN+rVV10 single point in our DFT code, 2 runs (148 to 172 atoms): 430 to 503 s each on 60 vCPUs (AMD EPYC).", "r²SCAN+rVV10 single points on the whole and its two parts in our DFT code, 2 runs (148 to 172 atoms): 355 to 537 s each on 60 vCPUs (AMD EPYC)."]}